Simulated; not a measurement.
{"formula": "PdPtCuZn", "space_group": "F-43m", "property": "relaxed structure and formation energy", "method": {"name": "r²SCAN", "program": "our DFT code", "known_error": "On alloys and other crystals with few anions or none in our tests, it missed measured formation enthalpies by 0.05 eV per atom and volumes by 1.5% on average. Its competing phases and elements may have used one too. Put on one zero, their energies agreed within 0.13 meV per atom in nine of ten, but about one magnetic run in fifty ended in another state."}, "notes": ["A learned potential took the relaxation's first steps, and DFT finished it. No distortion of lower symmetry was looked for, except any that an order of spins or orbitals brings, so the crystal may be unstable against one.", "The values with spin–orbit coupling rest on a further run, with no atom moved. All the others leave it out. In our tests on six compounds, our DFT code and VASP differed by 0.01 eV per atom on average in the coupling's effect on the formation energy.", "The hull is built from a list of measured and predicted phases of these elements, in the same method. Most of those were relaxed by a learned potential and then loosely by DFT, which in a few left the potential's cell as it was.", "In our tests the cohesive energies of 22 transition metals missed by 0.4 eV per atom on average, and a compound carries its elements' errors in proportion.", "The states at the Fermi level are averaged over about 0.1 eV.", "Our list of phases has no other structure of this formula, so none was compared."], "structure": {"cell": {"a": 6.014}, "sites": [["Pd", "4a", 0, 0, 0], ["Pt", "4b", 0.5, 0.5, 0.5], ["Cu", "4c", 0.25, 0.25, 0.25], ["Zn", "4d", 0.75, 0.75, 0.75]], "relaxed_in": "r²SCAN", "before_relaxation": {"source": "a calculated one from the Alexandria database", "space_group": "F-43m", "cell": {"a": 6.086}, "sites": [["Pd", "4a", 0, 0, 0], ["Pt", "4b", 0.5, 0.5, 0.5], ["Cu", "4c", 0.25, 0.25, 0.25], ["Zn", "4d", 0.75, 0.75, 0.75]]}}, "values": {"formation_energy_eV_per_atom": -0.432, "energy_above_hull_meV_per_atom": 0, "cohesive_energy_eV_per_atom": 4.22, "band_gap_eV": 0.0, "states_at_fermi_level_per_eV_per_atom": 0.17, "unenhanced_sommerfeld_coefficient_mJ_per_K2_per_mol_of_atoms": 0.39, "density_g_per_cm3": 13.14, "volume_Å3_per_atom": 13.6, "magnetic_order": "none", "formation_energy_with_spin_orbit_eV_per_atom": -0.415, "band_gap_with_spin_orbit_eV": 0.0, "states_at_fermi_level_with_spin_orbit_per_eV_per_atom": 0.17, "dimensions_of_bonding": 3, "is_polar": false, "nearest_neighbours_Å": {"Pd–Cu": 2.6, "Pd–Zn": 2.6, "Pt–Cu": 2.6}, "neighbours": {"Pd": "4 Cu at 2.60 Å, 4 Zn at 2.60 Å and 6 Pt at 3.01 Å", "Pt": "4 Cu at 2.60 Å, 4 Zn at 2.60 Å and 6 Pd at 3.01 Å", "Cu": "4 Pt at 2.60 Å, 4 Pd at 2.60 Å and 6 Zn at 3.01 Å", "Zn": "4 Pd at 2.60 Å, 4 Pt at 2.60 Å and 6 Cu at 3.01 Å"}, "lowest_mixture_of_other_formulas": [{"formula": "Pd3Pt3Cu2Zn4", "space_group": "C222", "share_of_atoms": 0.6, "formation_energy_eV_per_atom": -0.499, "structure_is_from": "our own calculations"}, {"formula": "PtCu", "space_group": "R-3m", "share_of_atoms": 0.2, "formation_energy_eV_per_atom": -0.184, "structure_is_from": "the Materials Project"}, {"formula": "Pd2CuZn", "space_group": "Fm-3m", "share_of_atoms": 0.2, "formation_energy_eV_per_atom": -0.421, "structure_is_from": "the Materials Project"}], "energy_above_that_mixture_meV_per_atom": -12}, "notes_on_the_results": {"notes": ["The formation energy is relative to fcc Pd (ferromagnetic in r²SCAN, unlike the real metal; the moments lower it by about 10 meV per atom), fcc Pt, fcc Cu and hcp Zn.", "The relaxed crystal is itself among the listed phases, one from our own calculations.", "No lower state came from starting with parallel spins."]}, "run_times": {"relaxation_and_ground_state": ["The learned potential PET-MAD, first guess at the structure, which DFT may not use (4 atoms): 13 s on 4 vCPUs (AMD EPYC).", "Our DFT code, r²SCAN single point, 4 runs (4 atoms): from 6 s (8×8×8 k-mesh, light settings) to 8 s (8×8×8 k-mesh, spin-polarised, light settings) on 4 vCPUs (AMD EPYC), summing to 28 s.", "Our DFT code, r²SCAN relaxation, 2 runs (4 atoms): 8 s (9×9×9 k-mesh, 5 steps) and 24 s (16×16×16 k-mesh, 4 steps) on 4 vCPUs (AMD EPYC).", "Our DFT code, r²SCAN single point with band energies (4 atoms, 9×9×9 k-mesh, bands at 145 k-points): 11 s on 4 vCPUs (AMD EPYC).", "Our DFT code, r²SCAN single point with density of states (4 atoms, 14×14×14 k-mesh): 13 s on 4 vCPUs (AMD EPYC).", "Our DFT code, r²SCAN+SOC single point with density of states (4 atoms, 14×14×14 k-mesh): 15 s on 16 vCPUs (AMD EPYC).", "Together these used 10 vCPU-minutes."]}}